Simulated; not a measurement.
{"formula": "VRuSb", "space_group": "F-43m", "property": "doping limits", "method": {"name": "r²SCAN supercells of the charged native defects, at one k-point, corrected for their size, and set against HSE06's band edges", "program": "VASP 6.6.1, with our DFT code for the band edges and the permittivity, and pydefect 0.10.1 for the correction", "known_error": "Where two crystals' limits differed by 0.75 eV or more, the one with the lower value had reached the higher measured carrier density in 26 of 26 p-type pairs, mostly against three oxides, and 36 of 47 n-type ones, and in wide gaps the limits can be too hopeful by 0.7 eV or more."}, "notes": ["A limit is the Fermi level at which the first of these native defects costs nothing, and says nothing of whether a dopant dissolves or is shallow."], "caution": "Some of these results are doubtful; see the notes after them.", "values": {"host_band_gap_eV": 1.16, "p_type_limit_above_valence_band_eV": 0.54, "n_type_limit_below_conduction_band_eV": 0.13, "growth_for_these_limits": "the best for each doping"}, "structure": {"cell": {"a": 6.007}, "sites": [["V", "4a", 0, 0, 0], ["Ru", "4c", 0.25, 0.25, 0.25], ["Sb", "4b", 0.5, 0.5, 0.5]], "relaxed_in": "r²SCAN", "starting_structure": "a calculated one from the Materials Project"}, "ground_state": {"method": "r²SCAN", "program": "our DFT code", "energy_above_hull_meV_per_atom": 14, "magnetic_order": "none"}, "notes_on_the_results": {"notes": ["The limits are from vacancies of V, Ru and Sb; interstitial V, Ru and Sb; the antisites V on Ru, V on Sb, Ru on V, Ru on Sb, Sb on V and Sb on Ru. Net charges are in brackets, with any spin. The elements' usual charges are no guide here, so each is taken with its electrons paired at growing charges of both signs, up to one that is too great for it, and beyond 4 only as far as its ions' full charges lead. Unpaired electrons are tried where one of those states has a level for them. A listed state needn't be the defect's stable one anywhere in the gap, and at a high charge may include carriers that the host traps beside it. A defect that rebuilds its bonds in a way that wasn't calculated may cost less, which would make a limit too hopeful. The supercell has 48 atoms, and its images lie 10.4 Å apart. There, at one mean-value k-point, away from Γ, VASP relaxed 167 defect structures with PBEsol, and then, with r²SCAN, each defect's best at each charge that it held. A relaxation stops, often at its first step in the second functional, once it is predicted to gain under 4 meV more in the first or 8 meV in the second, and that gain is counted. One that runs out of steps may have up to 50 meV left. The size correction (after Kumagai and Oba) uses a static permittivity of 49.", "Aligned by the mean electrostatic potential, HSE06's valence-band top lies 0.28 eV below r²SCAN's, and its conduction-band bottom 0.45 eV above r²SCAN's, whose gap is 0.44 eV with the supercell's settings. These values leave out spin–orbit coupling, which narrows the ground state's gap by 0.03 eV. The chemical potentials are bounded by the crystal's competing phases, calculated in our DFT code with r²SCAN at 0 K. Any lower form of its own formula is ignored. These energies put the crystal 14 meV per atom above its competing phases of other formulas, which is within the functional's error, so it is taken as level with them, which narrows the chemical potentials' range or fixes them.", "p-type limit: 0.54 eV, counted from the valence-band top into the gap. With the Fermi level there, interstitial V (2+, spin 3/2) costs nothing. This is with chemical potentials, counted from the elements at 0 K, of −0.43 eV for V, −0.26 eV for Ru and −0.30 eV for Sb, in equilibrium with solid RuSb₂ from the Materials Project, solid V₂Ru from OQMD and solid V₅Ru₃ from Alexandria. The limit depends on how stable solid V₂Ru and solid V₅Ru₃ really are, for which only a predicted structure was used.", "In that growth, with the Fermi level at the valence-band top, the formation energies, in the order in which the donors would pin it, are −1.08 eV for interstitial V (2+, spin 3/2), −0.98 eV for interstitial Ru (2+), −1.10 eV for interstitial V (3+, spin 1), −1.66 eV for interstitial V (5+), −0.90 eV for interstitial Ru (3+, spin 1/2), −1.05 eV for interstitial V (4+, spin 1/2), −0.70 eV for interstitial Ru (4+), 0.55 eV for Ru on V (2+, spin 1/2), 1.06 eV for Ru on Sb (3+), 1.59 eV for the Ru vacancy (4+), 1.03 eV for the Ru vacancy (2+), 2.13 eV for interstitial Sb (4+, spin 1/2), 2.18 eV for Sb on Ru (4+, spin 3/2), 1.71 eV for V on Sb (3+, spin 3/2), 1.98 eV for the V vacancy (3+), 1.65 eV for the V vacancy (2+, spin 1/2), 1.70 eV for V on Ru (2+, spin 5/2), 1.71 eV for V on Sb (2+, spin 1), 2.68 eV for Sb on Ru (3+, spin 2), 2.83 eV for V on Ru (3+), 3.09 eV for interstitial Sb (3+), 2.24 eV for Ru on Sb (2+, spin 1/2), 1.39 eV for the V vacancy (+), 1.51 eV for V on Sb (+, spin 1/2), 2.02 eV for interstitial V (+), 2.03 eV for V on Ru (+, spin 2), 3.49 eV for Ru on Sb (+) and 3.59 eV for the Sb vacancy (+). Where a defect costs more at a greater charge, by these energies it never takes that charge with the Fermi level in the gap. Interstitial V (2+, spin 3/2) has 4 V at 2.64 Å, 4 Sb at 2.74 Å and 6 Ru at 2.95 Å.", "n-type limit: 0.13 eV, counted from the conduction-band bottom into the gap. With the Fermi level there, the V vacancy (5−) costs nothing. By HSE06's edges that is too near the edge to tell whether n-type doping is hindered. This is with chemical potentials, counted from the elements at 0 K, of −0.34 eV for V, −0.44 eV for Ru and −0.21 eV for Sb, in equilibrium with solid RuSb₂ from the Materials Project, solid V₂Ru from OQMD and solid VSb from the Materials Project. The limit depends on how stable solid V₂Ru really is, for which only a predicted structure was used.", "In that growth, with the Fermi level at the conduction-band bottom, the formation energies, in the order in which the acceptors would pin it, are −0.63 eV for the V vacancy (5−), 0.27 eV for the V vacancy (4−, spin 1/2), 0.60 eV for the V vacancy (3−, spin 1), 0.67 eV for Ru on V (3−), 1.16 eV for the V vacancy (2−, spin 3/2), 1.23 eV for Ru on V (2−, spin 1/2), 3.41 eV for the Sb vacancy (3−), 1.25 eV for V on Ru (−, spin 1), 1.72 eV for the V vacancy (−, spin 1), 1.85 eV for Ru on V (−), 3.96 eV for the Sb vacancy (2−, spin 1/2), 3.08 eV for interstitial V (−), 4.05 eV for Ru on Sb (−), 4.98 eV for the Sb vacancy (−) and 6.53 eV for interstitial Sb (−). Around the V vacancy (5−), its 4 nearest Ru (at first 2.60 Å away) move about 0.25 Å outwards, and its 6 nearest Sb (at first 3.00 Å away) move about 0.1 Å inwards.", "The Ru vacancy (3+), the Sb vacancy (3+), the Sb vacancy (2+), V on Ru (4+), V on Sb (4+), Ru on V (3+), Ru on Sb (5+), Ru on Sb (4+), Sb on V (2+) and Sb on V (+) are left out, since each doesn't hold that charge here, and takes electrons from the valence band or from distant atoms. The Ru vacancy (+), interstitial Sb (+), Ru on V (+), Sb on Ru (+), the Ru vacancy (2−), the Ru vacancy (−), interstitial V (3−), interstitial V (2−), interstitial Ru (2−), interstitial Ru (−), interstitial Sb (3−), interstitial Sb (2−), V on Ru (3−), V on Ru (2−), V on Sb (2−), V on Sb (−), Ru on Sb (3−), Ru on Sb (2−), Sb on V (2−), Sb on V (−), Sb on Ru (−), Sb on Ru (3−) and Sb on Ru (2−) are left out, since each doesn't hold that charge here, and gives electrons to the conduction band or to distant atoms. Whether a defect holds a charge was tested only in PBEsol or r²SCAN, so a state that is left out might be held with the Fermi level between r²SCAN's band edge and HSE06's. The n-type limit lies beyond r²SCAN's own band edge, so such a state could pin the Fermi level sooner. A hole or an electron in a wide orbital that is made of a band's own states is taken to move with that band's edge from r²SCAN to HSE06. The formation energies above include that change, which is 0.55 eV for the V vacancy (3+), 0.28 eV for the V vacancy (2+, spin 1/2), 0.55 eV for the Ru vacancy (4+), 1.79 eV for interstitial V (+), 0.28 eV for interstitial V (3+, spin 1), 0.55 eV for interstitial V (4+, spin 1/2), 0.55 eV for interstitial Ru (4+), 0.28 eV for interstitial Ru (3+, spin 1/2), 0.89 eV for interstitial Sb (3+), 0.45 eV for interstitial Sb (4+, spin 1/2), 1.11 eV for V on Ru (3+), 0.55 eV for V on Sb (2+, spin 1), 0.83 eV for V on Sb (3+, spin 3/2), 0.28 eV for Ru on V (2+, spin 1/2), 0.89 eV for Ru on Sb (+), 0.45 eV for Ru on Sb (2+, spin 1/2), 0.28 eV for the V vacancy (4−, spin 1/2), 0.89 eV for the Sb vacancy (−), 0.45 eV for the Sb vacancy (2−, spin 1/2), 2.68 eV for interstitial V (−), 0.89 eV for interstitial Sb (−) and 0.89 eV for Ru on Sb (−).", "The remaining notes are on the crystal's structure and ground state.", "In r²SCAN, a gap as narrow as this crystal's is often half the real one, or less."]}, "run_times": {"this_property": ["Our DFT code, r²SCAN single point (3 atoms, 6×6×6 k-mesh): 3 s on 4 vCPUs (AMD EPYC).", "Our DFT code, HSE06 single point with band energies (3 atoms, 7×7×7 k-mesh, bands at 7 k-points): 32 s on 16 vCPUs (AMD EPYC).", "Our DFT code, r²SCAN single point with band energies (3 atoms, 7×7×7 k-mesh, bands at 4 k-points): 3 s on 4 vCPUs (AMD EPYC).", "Our DFT code, r²SCAN DFPT Γ-point phonons, permittivity and Born charges with their ground state (3 atoms, 432 k-points, further k-points of its own for the field's response): 19 s on 4 vCPUs (AMD EPYC).", "pydefect, finite-size charge corrections, 228 runs: 1 to 4 s each on 4 vCPUs, summing to 7.8 min.", "Its runs, timed or not, include those on the perfect crystal, and any on an element, but not those behind its hull of competing phases."]}}